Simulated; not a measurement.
{"formula": "Rb2U2PuTe6", "space_group": "C2/m", "property": "effective masses", "method": {"name": "r²SCAN+rVV10 without spin–orbit coupling or phonons, as the bare bands' conductivity masses, averaged over each edge's carriers at 300 K", "program": "The DFT code and BoltzTraP2 26.3.1"}, "notes": ["A carrier's mass is the harmonic mean over directions.", "The distance to the next band is the least at one k-point, among the states within 0.1 eV of the edge.", "The moments are held in their order, which a real crystal may have lost at 300 K. Another order, even of nearly the same energy, can halve or double a heavy mass.", "Values are capped at 50 mₑ. A heavier mass is only rough, and the interpolation's noise can make it far too light.", "In reality an actinide's 5f bands are much changed by spin–orbit coupling and by correlation, which are left out, so the figures for any edge that is made of them are only a rough guide.", "The remaining notes are on the crystal's structure and ground state.", "A partly filled 5f shell has several states in r²SCAN, and a calculation can end in one that is up to 0.1 eV per atom above the lowest, with another gap and another ranking of the magnetic orders.", "The ground state's moments on uranium and plutonium are the spins alone, without the orbital moments that spin–orbit coupling brings. The real moments on uranium and plutonium, and their order, may be quite different, or they may vanish.", "r²SCAN+rVV10 can choose the wrong magnetic order, or give one to a crystal that really has none."], "caution": "Some of these results are doubtful; see the notes after them.", "values": {"electron_mass_mₑ": 2.6, "electron_masses_by_direction_mₑ": {"along b": 0.96, "along a": 9.7, "normal to the ab plane": "over 50"}, "electron_density_of_states_mass_mₑ": 5.3, "effective_density_of_conduction_states_at_300_K_per_cm3": 3.1e+20, "distance_to_the_next_conduction_band_of_its_spin_eV": 0.19, "hole_mass_mₑ": 3.8, "hole_masses_by_direction_mₑ": {"along b": 2.0, "along a": 3.5, "normal to the ab plane": "over 50"}, "hole_density_of_states_mass_mₑ": 7.4, "effective_density_of_valence_states_at_300_K_per_cm3": 5.1e+20, "distance_to_the_next_valence_band_of_its_spin_eV": 0.11}, "structure": {"cell": {"a": 7.878, "b": 13.459, "c": 8.931, "beta": 106.79}, "sites": [["Rb", "4g", 0, 0.1655, 0], ["U", "4h", 0, 0.3326, 0.5], ["Pu", "2c", 0, 0, 0.5], ["Te", "4i", 0.2731, 0, 0.2988], ["Te", "8j", 0.2353, 0.1677, 0.7036]], "relaxed_in": "r²SCAN+rVV10", "starting_structure": "a calculated one from the Alexandria database"}, "ground_state": {"method": "r²SCAN+rVV10", "program": "dft", "energy_above_hull_meV_per_atom": 26, "magnetic_order": "antiferromagnetic"}, "notes_on_the_results": {"notes": ["Electrons: 0.96 mₑ along b, 9.73 along a and over 25000 normal to the ab plane, with a harmonic mean of 2.62. Their density-of-states mass, with all bands and valleys, is 5.30 mₑ. At the edge's own wavevector, the next band of its spin lies 0.28 eV higher. Among the states within 0.1 eV of the edge, that vertical distance falls to about 0.19 eV.", "Holes: 2.00 mₑ along b, 3.54 along a and 11000 normal to the ab plane, with a harmonic mean of 3.83. Their density-of-states mass, with all bands and valleys, is 7.43 mₑ. At the edge's own wavevector, the next band of its spin lies 0.26 eV lower. Among the states within 0.1 eV of the edge, that vertical distance falls to about 0.11 eV.", "The magnetic cell is twice as large as the crystal's primitive cell. That folds the bands, so the next band can be the same one, brought from another wavevector.", "The remaining notes are on the crystal's structure and ground state.", "Relaxing the crystal in its magnetic order failed or led to another order, so its structure is not its own minimum.", "The ground state's band edges weren't searched for again with spin–orbit coupling, so its gap with that may be too wide.", "In r²SCAN+rVV10, a gap as narrow as this crystal's is often half the real one, or less."], "on_the_method": {"known_error": "We have no test on magnets or on bands as narrow as its holes', whose masses depend strongly on the functional, and whose real carriers often hop as small polarons."}}, "run_times": {"this_property": ["r²SCAN+rVV10 single point with band energies, 7 runs (22 atoms, 50 k-points, spin-polarised): from 18 min (bands at 264 k-points) to 43 min (bands at 320 k-points) on 16 vCPUs, summing to 3.3 h.", "BoltzTraP2, band interpolation and Boltzmann transport (22 atoms, 16 bands, 447 irreducible k-points): 10 s on 4 vCPUs (AMD EPYC).", "Together these used 53 vCPU-hours."]}}